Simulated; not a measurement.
{"formula": "C8H6CrO3", "space_group": "P2_1/c", "property": "effective masses", "method": {"name": "r²SCAN+rVV10 without spin–orbit coupling or phonons, as the bare bands' conductivity masses, averaged over each edge's carriers at 300 K", "program": "The DFT code and BoltzTraP2 26.3.1"}, "notes": ["A carrier's mass is the harmonic mean over directions.", "The distance to the next band is the least at one k-point, among the states within 0.1 eV of the edge.", "A density-of-states mass gives the effective density of states at 300 K, and can lie under the conductivity mass where a band isn't parabolic.", "Values are capped at 50 mₑ. A heavier mass is only rough, and the interpolation's noise can make it far too light.", "Coordinates of k are in the reciprocal axes of the conventional cell.", "The remaining notes are on the crystal's structure and ground state.", "In a crystal of molecules, the gap in r²SCAN+rVV10 was typically 35 to 45% narrower than by G₀W₀ in our tests."], "caution": "Some of these results are doubtful; see the notes after them.", "values": {"electron_mass_mₑ": 12, "electron_masses_by_direction_mₑ": {"along [101]": 7.2, "along b": 9.7, "at 7° from [10−1]": "over 50"}, "electron_density_of_states_mass_mₑ": 10, "effective_density_of_conduction_states_at_300_K_per_cm3": 8.4e+20, "conduction_bottom_at": "zone-boundary point k = (0.5, 0, 0)", "distance_to_the_next_conduction_band_eV": 0.0, "hole_mass_mₑ": 29, "hole_masses_by_direction_mₑ": {"along b": 16, "at 13° from the normal to the bc plane": 28, "at 13° from c": "over 50"}, "hole_density_of_states_mass_mₑ": 16, "effective_density_of_valence_states_at_300_K_per_cm3": 1.6e+21, "valence_top_at": "Γ", "distance_to_the_next_valence_band_eV": 0.0}, "structure": {"cell": {"a": 10.647, "b": 6.978, "c": 11.896, "beta": 121.21}, "sites": [["Cr", "4e", 0.229, 0.0114, 0.199], ["H", "4e", 0.0678, 0.0287, 0.0754], ["H", "4e", 0.1606, 0.6055, 0.1819], ["H", "4e", 0.1803, 0.7434, 0.4842], ["H", "4e", 0.3898, 0.7341, 0.4097], ["H", "4e", 0.4203, 0.5176, 0.5897], ["H", "4e", 0.45, 0.0325, 0.6484], ["C", "4e", 0.0813, 0.5182, 0.7321], ["C", "4e", 0.1824, 0.2135, 0.0873], ["C", "4e", 0.2456, 0.7008, 0.1922], ["C", "4e", 0.2564, 0.7193, 0.5877], ["C", "4e", 0.2982, 0.1957, 0.3261], ["C", "4e", 0.3664, 0.7306, 0.8125], ["C", "4e", 0.3834, 0.6011, 0.6433], ["C", "4e", 0.4513, 0.608, 0.7819], ["O", "4e", 0.0163, 0.0435, 0.7528], ["O", "4e", 0.1465, 0.1633, 0.5118], ["O", "4e", 0.3419, 0.1849, 0.9048]], "relaxed_in": "r²SCAN+rVV10", "starting_structure": "a measured one from the Crystallography Open Database"}, "ground_state": {"method": "r²SCAN+rVV10", "program": "dft", "energy_above_hull_meV_per_atom": 389, "magnetic_order": "none"}, "notes_on_the_results": {"notes": ["The conduction band comes within 0.02 eV of its bottom at a point near k = (0.15, 0, 0.4) too.", "Electrons, whose edge lies at the zone-boundary point k = (0.5, 0, 0): 7.25 mₑ along [101], 9.70 along b and 220 at 7° from [10−1], with a harmonic mean of 12.2. Their band comes within 0.02 eV of that edge at a point near k = (0.15, 0, 0.4), where the gap counts as direct. Their density-of-states mass, with all bands and valleys, is 10.3 mₑ. At the edge's own wavevector, the next band lies 0.02 eV higher. Among the states within 0.1 eV of the edge, that vertical distance falls to zero.", "The valence band comes within 0.02 eV of its top at a point near k = (0.15, 0, 0.4) too.", "Holes, whose edge lies at Γ: 16.3 mₑ along b, 27.9 at 13° from the normal to the bc plane and 130 at 13° from c, with a harmonic mean of 28.6. Their band comes within 0.02 eV of that edge at a point near k = (0.15, 0, 0.4), where the gap counts as direct. Their density-of-states mass, with all bands and valleys, is 15.9 mₑ. At the edge's own wavevector, the next band lies 0.03 eV lower. Among the states within 0.1 eV of the edge, that vertical distance falls to zero.", "HSE06 puts the valence top at zone-boundary point k = (0.5, 0, 0), so the holes' masses may differ from these.", "The remaining notes are on the crystal's structure and ground state.", "Its volume ends 8% smaller than in the measured structure from which it began. The calculation leaves out thermal and zero-point expansion."], "on_the_method": {"known_error": "We have no test on crystals of molecules or on bands as narrow as its electrons' and holes', whose masses depend strongly on the functional, and whose real carriers often hop as small polarons."}}, "run_times": {"this_property": ["r²SCAN+rVV10 single point with band energies, 5 runs (72 atoms, 18 k-points): from 14 s (bands at 1 k-point) to 2.1 min (bands at 320 k-points) on 16 vCPUs (Intel Xeon), summing to 5.7 min.", "BoltzTraP2, band interpolation and Boltzmann transport (72 atoms, 15 bands, 111 irreducible k-points): 3 s on 4 vCPUs (AMD EPYC).", "Together these used 91 vCPU-minutes."]}}